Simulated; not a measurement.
{"formula": "Rb2CdU3S8", "space_group": "R3m", "property": "effective masses", "method": {"name": "r²SCAN+rVV10 without spin–orbit coupling or phonons, as the bare bands' conductivity masses, averaged over each edge's carriers at 300 K", "program": "The DFT code and BoltzTraP2 26.3.1", "known_error": "We have no test on magnets or on bands as narrow as its holes', whose masses depend strongly on the functional, and whose real carriers often hop as small polarons."}, "notes": ["A carrier's mass is the harmonic mean over directions.", "The distance to the next band is the least at one k-point, among the states within 0.1 eV of the edge.", "A density-of-states mass is that of one band with both spins which would hold as many carriers.", "The moments are held in their order, which a real crystal may have lost at 300 K. Another order, even of nearly the same energy, can halve or double a heavy mass.", "Values are capped at 50 mₑ. A heavier mass is only rough, and the interpolation's noise can make it far too light.", "In reality an actinide's 5f bands are much changed by spin–orbit coupling and by correlation, which are left out, so the figures for any edge that is made of them are only a rough guide.", "Coordinates of k are in the reciprocal axes of the conventional cell.", "The remaining notes are on the crystal's structure and ground state.", "A partly filled 5f shell has several states in r²SCAN, and a calculation can end in one that is up to 0.1 eV per atom above the lowest, with another gap and another ranking of the magnetic orders.", "The ground state's moments on uranium are the spins alone, without the orbital moments that spin–orbit coupling brings. The real moments on uranium, and their order, may be quite different, or they may vanish.", "r²SCAN puts the filled 5f levels of uranium too high and the empty ones too low, so the real gap may be much wider than r²SCAN's.", "r²SCAN+rVV10 can choose the wrong magnetic order, or give one to a crystal that really has none."], "caution": "Some of these results are doubtful; see the notes after them.", "structure": {"cell": {"a": 7.997, "c": 24.281}, "sites": [["Rb", "3a", 0, 0, 0], ["Rb", "3a", 0, 0, 0.3499], ["Cd", "3a", 0, 0, 0.5105], ["U", "9b", 0.1653, 0.8347, 0.8315], ["S", "3a", 0, 0, 0.2215], ["S", "3a", 0, 0, 0.7722], ["S", "9b", 0.163, 0.837, 0.1064], ["S", "9b", 0.1728, 0.8272, 0.5602]], "relaxed_in": "r²SCAN+rVV10", "starting_structure": "a calculated one from the Alexandria database"}, "values": {"electron_mass_mₑ": 2.7, "electron_masses_by_direction_mₑ": {"in the ab plane": 1.8, "along c": "over 50"}, "electron_density_of_states_mass_mₑ": 4.6, "effective_density_of_conduction_states_at_300_K_per_cm3": 2.5e+20, "conduction_bottom_at": "near k = (0.34, 0.34, 0)", "distance_to_the_next_conduction_band_of_its_spin_eV": 0.03, "distance_to_the_conduction_bottom_of_the_other_spin_eV": 0.84, "hole_mass_mₑ": 21, "hole_masses_by_direction_mₑ": {"in the ab plane": 14, "along c": "over 50"}, "hole_density_of_states_mass_mₑ": 10, "effective_density_of_valence_states_at_300_K_per_cm3": 8.2e+20, "valence_top_at": "near k = (0.34, 0.34, 0)", "distance_to_the_next_valence_band_of_its_spin_eV": 0.0, "distance_to_the_valence_top_of_the_other_spin_eV": 1.62}, "ground_state": {"method": "r²SCAN+rVV10", "program": "dft", "energy_above_hull_meV_per_atom": 51, "magnetic_order": "ferromagnetic", "kind_of_order_is_decided_in_this_method": false}, "notes_on_the_results": {"notes": ["Electrons, whose edge lies at a point near k = (0.34, 0.34, 0): 1.81 mₑ in the ab plane and 2000 along c, with a harmonic mean of 2.71. Their density-of-states mass, that of one band with both spins which would hold as many carriers as all their valleys do, is 4.59 mₑ. At the edge's own wavevector, the next band of its spin lies 0.27 eV higher. Among the states within 0.1 eV of the edge, that vertical distance falls to about 0.03 eV. The other spin's edge lies about 0.84 eV higher.", "Holes, whose edge lies at a point near k = (0.34, 0.34, 0): 14.0 mₑ in the ab plane and 15000 along c, with a harmonic mean of 20.9. Their density-of-states mass, that of one band with both spins which would hold as many carriers as all their valleys do, is 10.2 mₑ. At the edge's own wavevector, the next band of its spin lies 0.23 eV lower. Among the states within 0.1 eV of the edge, that vertical distance falls to zero. The other spin's edge lies about 1.62 eV lower.", "HSE06 puts the conduction bottom at Γ, so the electrons' masses may differ from these.", "HSE06 puts the valence top at Γ, so the holes' masses may differ from these.", "The gap of these bands, 0.37 eV, is well under HSE06's, 2.16, so their edges may be other states than the real ones, or have other shapes.", "The remaining notes are on the crystal's structure and ground state.", "The magnetic order is undecided, since the lowest states are too close to rank with confidence."]}, "run_times": {"this_property": ["r²SCAN+rVV10 single point with band energies, 6 runs (14 atoms, 98 k-points, spin-polarised): from 24 s (bands at 2 k-points) to 3.4 min (bands at 320 k-points) on 16 vCPUs, summing to 9.8 min.", "BoltzTraP2, band interpolation and Boltzmann transport (14 atoms, 9 bands, 368 irreducible k-points): 4 s on 4 vCPUs (AMD EPYC).", "Together these used 2.6 vCPU-hours."]}}